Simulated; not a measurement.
{"formula": "ZnSbF7", "space_group": "Imma", "property": "Mössbauer parameters", "of": {"nucleus": "121Sb"}, "method": {"name": "r²SCAN", "program": "dft", "known_error": "In our tests its isomer shifts missed 16 measured ones by 0.5 mm/s on average, and its quadrupole couplings missed 83 measured ones of various elements, three of them Sb's, by 10% in the median."}, "notes": ["The parameters are for atoms at rest. Velocities are for the γ ray of 37.13 keV. The coupling is eQVzz, for the ground level's tabulated quadrupole moment Q of −543 mb (Stone, IAEA, INDC(NDS)-0833, 2021).", "The isomer shift is against InSb, from the density at the nucleus by a straight line that is fitted to the measured shifts of 16 sites. In our tests that line put InSb itself at +0.47 mm/s, and not at zero. How well it ranks similar crystals hasn't been tested.", "Spin–orbit coupling is left out, which can move the gradients at and beside Sb. In our tests it moved some heavy elements' by next to nothing, and Bi's in Bi₂Se₃ by over half.", "The remaining notes are on the crystal's structure and ground state.", "The gap of a halide in r²SCAN is typically 25 to 35% too narrow, by our tests."], "structure": {"cell": {"a": 7.205, "b": 11.251, "c": 7.011}, "sites": [["Zn", "4c", 0.25, 0.25, 0.25], ["Sb", "4a", 0, 0, 0], ["F", "4e", 0, 0.25, 0.3286], ["F", "8h", 0, 0.0364, 0.7412], ["F", "16j", 0.1875, 0.118, 0.0432]], "relaxed_in": "r²SCAN", "starting_structure": "a guess, made by putting other elements into another crystal's structure, and relaxing or resizing it with learned potentials"}, "values": {"sites": {"Sb": {"isomer_shift_mm_per_s": 9.81, "quadrupole_coupling_mm_per_s": 5.68, "Vzz_1e21_V_per_m2": -13.0, "asymmetry": 0.2, "Vzz_axis": "towards a neighbouring F"}}}, "ground_state": {"method": "r²SCAN", "program": "dft", "energy_above_hull_meV_per_atom": 3, "magnetic_order": "none"}, "notes_on_the_results": {"notes": ["By Löwdin's projections, Sb's valence shell holds 0.88 s and 1.44 p electrons, of which the p orbital along the axis of Vzz holds 0.48 electrons, and the two across it 0.48 each on average. These counts move charge from anions to cations, so they compare only between sites with like neighbours, and to about 0.03 electron. In our tests an imbalance of under 0.2 electron followed the gradient poorly. In a few test crystals an s electron was worth about −19 mm/s of shift, and a p electron +1."]}, "run_times": {"this_property": ["r²SCAN single point with electric field gradients (18 atoms, 144 k-points): 21 s on 4 vCPUs (AMD EPYC).", "r²SCAN single point (18 atoms, 144 k-points): 27 s on 4 vCPUs (AMD EPYC).", "Together these used 3.2 vCPU-minutes."]}}